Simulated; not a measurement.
{"formula": "Ag4ZnIn2", "space_group": "C2/m", "property": "relaxed structure and formation energy", "method": {"name": "r²SCAN", "program": "dft", "known_error": "On alloys and other crystals with few anions or none in our tests, it missed measured formation enthalpies by 0.05 eV per atom and volumes by 1.5% on average. Its competing phases and elements may have used any of our builds. Put on one zero, their energies agreed within 0.13 meV per atom in nine of ten, but about one magnetic run in fifty ended in another state."}, "notes": ["A learned potential took the relaxation's first steps, and DFT finished it. No distortion of lower symmetry was looked for, except any that an order of spins or orbitals brings, so the crystal may be unstable against one.", "The hull is built from a list of measured and predicted phases of these elements, in the same method. Most of those were relaxed by a learned potential and then loosely by DFT, which in a few left the potential's cell as it was.", "In our tests the cohesive energies of 22 transition metals missed by 0.4 eV per atom on average, and a compound carries its elements' errors in proportion.", "The states at the Fermi level are averaged over about 0.1 eV.", "A label such as Ag1 counts that element's sites, in the structure's order.", "The formation energy is relative to fcc Ag, hcp Zn and tetragonal In.", "Our list of phases has no other structure of this formula, so none was compared."], "values": {"formation_energy_eV_per_atom": 0.008, "energy_above_hull_meV_per_atom": 65, "cohesive_energy_eV_per_atom": 2.53, "band_gap_eV": 0.0, "states_at_fermi_level_per_eV_per_atom": 0.27, "unenhanced_sommerfeld_coefficient_mJ_per_K2_per_mol_of_atoms": 0.63, "density_g_per_cm3": 8.97, "volume_Å3_per_atom": 19.21, "magnetic_order": "none", "dimensions_of_bonding": 3, "is_polar": false, "nearest_neighbours_Å": {"Ag–Zn": 2.65, "Ag–Ag": 2.8, "Ag–In": 2.92}, "neighbours": {"Ag1": "5 Ag (1 at 2.80, 2 at 2.82 and 2 at 3.04 Å), 1 Zn at 2.83 Å and 5 In (2 at 2.92, 2 at 3.11 and 1 at 3.28 Å)", "Ag2": "2 Zn at 2.65 Å, 6 Ag (2 at 2.82, 2 at 2.83 and 2 at 3.04 Å) and 3 In (2 at 2.94 and 1 at 3.05 Å)", "Zn": "6 Ag (4 at 2.65 and 2 at 2.83 Å), 2 Zn at 3.04 Å and 4 In at 3.38 Å [distorted cuboctahedron]", "In": "8 Ag at 2.92 to 3.28 Å, 2 In at 3.04 Å and 2 Zn at 3.38 Å [distorted anticuboctahedron]"}, "lowest_mixture_of_other_formulas": [{"formula": "Ag3In", "space_group": "Pmmn", "share_of_atoms": 0.49, "formation_energy_eV_per_atom": -0.054, "structure_is_by_analogy": true}, {"formula": "Ag6Zn7", "space_group": "R-3m", "share_of_atoms": 0.265, "formation_energy_eV_per_atom": -0.052, "structure_is_from": "Alexandria"}, {"formula": "AgIn2", "space_group": "Fm-3m", "share_of_atoms": 0.245, "formation_energy_eV_per_atom": -0.066, "structure_is_by_analogy": true}], "energy_above_that_mixture_meV_per_atom": 65}, "structure": {"cell": {"a": 11.88, "b": 3.045, "c": 7.452, "beta": 93.84}, "sites": [["Ag", "4i", 0.078, 0, 0.3671], ["Ag", "4i", 0.3244, 0, 0.9002], ["Zn", "2a", 0, 0, 0], ["In", "4i", 0.3498, 0, 0.3106]], "relaxed_in": "r²SCAN", "before_relaxation": {"source": "a calculated one from the Alexandria database", "space_group": "C2/m", "cell": {"a": 11.853, "b": 3.21, "c": 7.357, "beta": 94.08}, "sites": [["Ag", "4i", 0.0797, 0, 0.3644], ["Ag", "4i", 0.3235, 0, 0.9018], ["Zn", "2a", 0, 0, 0], ["In", "4i", 0.3511, 0, 0.3161]]}}, "notes_on_the_results": {"notes": ["The AgIn₂ in the mixture lies 19 meV per atom below a measured form, which is in space group I4/mcm (COD 1509415).", "No lower state came from starting with parallel spins."]}, "run_times": {"relaxation_and_ground_state": ["The learned potential PET-MAD, first guess at the structure, which DFT may not use (7 atoms): 13 s on 4 vCPUs (AMD EPYC).", "r²SCAN single point, 4 runs (7 atoms): from 10 s (81 k-points, spin-polarised) to 17 s (240 k-points, spin-polarised, light settings) on 4 vCPUs (AMD EPYC), summing to 50 s.", "r²SCAN single point (7 atoms, 768 k-points): 12 s on 16 vCPUs (Intel Xeon).", "r²SCAN relaxation, 2 runs (7 atoms, 6 steps): 10 s (288 k-points) and 19 s (768 k-points) on 16 vCPUs (AMD EPYC).", "r²SCAN single point with band energies (7 atoms, 400 k-points, bands at 501 k-points): 16 s on 16 vCPUs (AMD EPYC).", "Together these used 19 vCPU-minutes."]}}